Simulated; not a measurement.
{"property": "core-level binding energies and their shifts (XPS)", "surface": "fluorinated bixbyite Y₂O₃(111), with 3.1 bridging F per nm²", "species": "The face's own top atoms, with nothing added.", "structure_from": "r²SCAN+rVV10 in our DFT code relaxed it.", "series": ["Core levels of fluorinated crystalline oxides, changing the oxide", "Core levels of bixbyite Y₂O₃(111), changing how the surface is ended"], "slab": "The slab was cut from the bulk crystal, with 3 trilayers, of which the lowest is held. Some of the top layer's O were each exchanged for two F, at places that were sought with the learned potential PET-MAD and ranked in r²SCAN+rVV10. Its back has the same ending, which is held too. Here its cell has 12 F, 66 O and 48 Y in all, on 1.94 nm².", "definition": "A binding energy is the energy that takes one electron out of that atom's core shell, with the other electrons relaxed and the nuclei held, as in the main line of an X-ray photoelectron spectrum (XPS). It counts from the clean face's vacuum level, with the substrate's own lines held where they are on the clean face, as spectra are aligned in practice. A measured spectrum counts from the sample's Fermi level, and so lies several eV lower, so it's the distances between the lines here, the substrate's included, that compare with one. A shift is this line less the other, so that a positive one is a higher binding energy. Its initial-state part is the change in the depth of the shell's Kohn–Sham level without a hole, and its final-state part is the rest, which is negative where the hole is better screened. Satellites, multiplets and vibrations are left out.", "method": "Plane-wave PAW DFT in VASP 6.6.1, in r²SCAN, HSE06 and PBEsol, all on that one structure, with a cutoff of 450 eV, real-space projectors, Gaussian smearing of 0.05 eV, the Γ point, and the Coulomb kernel cut off across the vacuum. The PAW files are F, O and Y_sv. Each energy is the difference of two self-consistent total energies, with and without the hole (ΔSCF). The hole is spherical and has no spin, and the rest of the core is frozen. The runs have no spin. The electron leaves the slab. Our own classical correction turns the thin slab, with a hole in every cell, into a thick solid with one hole. It treats the hole as a charge in a layered dielectric (after Komsa and Pasquarello, Phys. Rev. Lett. 110, 095505, 2013), whose permittivity is the slab's own answer to a field in r²SCAN. With a hole the bands' fillings are held, with few or no empty bands, so VASP's warnings of too few bands and of their order are expected. The energy is minimised until a step gains under 3 meV, or for at most 16 steps (twice, if those still gain over 30), in PBEsol from the ground state's orbitals, and then in each other functional from the last one's. That aims at the state which grows out of the ground state, though where the hole pulls an empty level down, electrons can drift into it. Charges are Bader's, from critic2, and count the hole's own. They're only a rough guide to a shift, since a hole makes its atom's basin swell, and the border between two atoms of one element moves easily. A bond here is a distance within about 0.4 Å of the sum of two covalent radii.", "scale": "The calculation gives only differences, so each functional is made to match one measured line of each element, which no shift depends on: F 1s at 694.31 eV in HF gas (as given by Beach, 1985); Y 3d5/2 at 155.8 eV from the Fermi level in yttrium (as given by the X-Ray Data Booklet), with HSE06 made to match r²SCAN on YCp3 gas instead; O 1s at 539.9 eV in H2O gas (as given by Ozaki et al., 2016). ", "known_errors": "Our lab check was on OH, water and small molecules on oxides, half of them on TiO₂. r²SCAN missed 14 measured shifts between two lines of one element in one sample by 0.30 eV on average, or 11% of their mean size (HSE06 by 0.31 eV and PBEsol by 0.29 eV), and by 1.1 at most, and had the right sign in 14 of the 14 of 0.2 eV or more. It missed 4 distances between lines of unlike elements by 0.34 eV on average, or 0.16% (HSE06 by 0.26 eV and PBEsol by 0.53 eV), and by 0.5 at most. That met our own marks. It had no case like this one, with such a species on this sort of substrate, so these values' errors may be larger. A transition metal's own line in a compound is less sure: r²SCAN missed 6 measured shifts of Ti, Cr, Fe and Co between gases by 0.45 eV on average, or 18% (HSE06 by 0.30 eV). The scale of Y is set in a metallic crystal, and carries over to other materials less well. On such scales r²SCAN's binding energies of gases were off from measurements by -0.1 to +0.1 eV for Sn, -1.2 to -0.3 eV for Ti, -1.1 to -0.3 eV for Cr, +0.3 to +0.4 eV for Fe and +0.2 to +0.9 eV for Co (at most 0.3%), and no other element was tested. A distance between such a line and another element's has that error too, and shifts between like compounds should be surer. On the molecules by which we chose the PAW files, r²SCAN's shifts differed on average from those of all-electron PySCF, whose whole core relaxes, by 0.03 eV for F (3%; 8 molecules; 0.01 eV in the final-state part alone), 0.01 eV for Y (1%; 3 molecules; 0.03 eV in the final-state part alone) and 0.03 eV for O (2%; 8 molecules; 0.05 eV in the final-state part alone). In tests on a few insulators and semiconductors, a line moved by 0.03 eV on average and 0.16 at most with the holes twice as far apart, at the same coverage (21 holes, in PBEsol); by 0.03 eV on average and 0.10 at most with a thicker slab (9 holes, in PBEsol); by 0.01 eV on average and 0.08 at most with a finer k-mesh (15 holes, in PBEsol); by 0.03 eV on average and 0.13 at most with a cutoff of 600 eV and exact projectors (9 holes, in r²SCAN). Between our thin slabs of one compound, the distance of the substrate's own lines from each other varies by up to about 0.4 eV (0.7 in SrTiO₃). A line also depends on its structure: bonds 0.02 Å shorter moved one molecule's Hf 4f by 0.22 eV.", "substrate": {"about": "Its own lines are of a hole on one atom near the clean slab's middle, which is only 4 Å under its outermost atoms, moved by their initial-state shifts to the mean of that element's atoms there.", "binding_energy_eV": {"Y 3d5/2": {"r²SCAN": 160.91, "HSE06": 161.03, "PBEsol": 160.84}, "O 1s": {"r²SCAN": 533.97, "HSE06": 533.92, "PBEsol": 534.22}}, "standard_deviation_of_those_atoms'_levels_in_r²SCAN_eV": {"Y": 0.19, "O": 0.12}, "electronic_permittivity_in_the_slab's_middle_in_r²SCAN": 3.9}, "lines": [{"line": "F 1s", "atom": "F1", "which_is": "F bonded to 2 Y", "atoms_like_it_with_itself": 2, "bond_lengths_ang": {"Y": [2.33, 2.39]}, "height_over_the_clean_face's_outermost_heavy_atom_ang": 0.0, "binding_energy_eV": {"r²SCAN": 689.05, "HSE06": 688.96, "PBEsol": 689.06}, "in_r²SCAN": {"bader_charge_without_and_with_the_hole_e": [-0.86, -0.03], "correction_for_the_hole's_images_already_included_eV": 1.68}}, {"line": "Y 3d5/2", "atom": "Y2", "which_is": "Y bonded to 4 O and 2 F", "atoms_like_it_with_itself": 3, "bond_lengths_ang": {"O": [2.14, 2.22, 2.24, 2.36], "F": [2.33, 2.43]}, "height_over_the_clean_face's_outermost_heavy_atom_ang": -1.0, "binding_energy_eV": {"r²SCAN": 161.66, "HSE06": 161.81, "PBEsol": 161.55}, "shifts": [{"from": "the substrate's own line", "eV": {"r²SCAN": 0.75, "HSE06": 0.78, "PBEsol": 0.72}, "initial-state_part_in_r²SCAN_eV": 0.58, "final-state_part_in_r²SCAN_eV": 0.17}], "in_r²SCAN": {"bader_charge_without_and_with_the_hole_e": [2.25, 2.57], "correction_for_the_hole's_images_already_included_eV": 1.59}}, {"line": "O 1s", "atom": "O3", "which_is": "O bonded to 3 Y", "atoms_like_it_with_itself": 9, "bond_lengths_ang": {"Y": [2.2, 2.21, 2.22]}, "height_over_the_clean_face's_outermost_heavy_atom_ang": -0.5, "binding_energy_eV": {"r²SCAN": 533.51, "HSE06": 533.45, "PBEsol": 533.75}, "shifts": [{"from": "the substrate's own line", "eV": {"r²SCAN": -0.46, "HSE06": -0.47, "PBEsol": -0.47}, "initial-state_part_in_r²SCAN_eV": -0.54, "final-state_part_in_r²SCAN_eV": 0.08}], "in_r²SCAN": {"bader_charge_without_and_with_the_hole_e": [-1.45, -0.85], "range_of_the_like_atoms'_initial-state_shifts_from_this_one_eV": [-0.12, 0.04], "correction_for_the_hole's_images_already_included_eV": 1.64}}, {"line": "F 1s", "atom": "F4", "which_is": "F bonded to 3 Y", "atoms_like_it_with_itself": 1, "bond_lengths_ang": {"Y": [2.33, 2.39, 2.87]}, "height_over_the_clean_face's_outermost_heavy_atom_ang": 0.0, "binding_energy_eV": {"r²SCAN": 689.05, "HSE06": 688.96, "PBEsol": 689.06}, "in_r²SCAN": {"bader_charge_without_and_with_the_hole_e": [-0.86, -0.03], "correction_for_the_hole's_images_already_included_eV": 1.68}}, {"line": "F 1s", "atom": "F5", "which_is": "F bonded to 3 Y", "atoms_like_it_with_itself": 3, "bond_lengths_ang": {"Y": [2.33, 2.37, 2.43]}, "height_over_the_clean_face's_outermost_heavy_atom_ang": -0.2, "binding_energy_eV": {"r²SCAN": 690.03, "HSE06": 689.97, "PBEsol": 690.0}, "in_r²SCAN": {"bader_charge_without_and_with_the_hole_e": [-0.85, -0.03], "correction_for_the_hole's_images_already_included_eV": 1.66}}, {"line": "Y 3d5/2", "atom": "Y6", "which_is": "Y bonded to 5 O and F", "atoms_like_it_with_itself": 7, "bond_lengths_ang": {"O": [2.21, 2.27, 2.3, 2.32, 2.34], "F": [2.39]}, "height_over_the_clean_face's_outermost_heavy_atom_ang": -1.2, "binding_energy_eV": {"r²SCAN": 161.37, "HSE06": 161.5, "PBEsol": 161.28}, "shifts": [{"from": "the substrate's own line", "eV": {"r²SCAN": 0.46, "HSE06": 0.47, "PBEsol": 0.44}, "initial-state_part_in_r²SCAN_eV": 0.36, "final-state_part_in_r²SCAN_eV": 0.1}], "in_r²SCAN": {"bader_charge_without_and_with_the_hole_e": [2.24, 2.56], "range_of_the_like_atoms'_initial-state_shifts_from_this_one_eV": [-0.18, 0.06], "correction_for_the_hole's_images_already_included_eV": 1.58}}, {"line": "Y 3d5/2", "atom": "Y7", "which_is": "Y bonded to 3 O and 3 F", "atoms_like_it_with_itself": 1, "bond_lengths_ang": {"O": [2.19, 2.19, 2.19], "F": [2.33, 2.33, 2.33]}, "height_over_the_clean_face's_outermost_heavy_atom_ang": -1.3, "binding_energy_eV": {"r²SCAN": 162.01, "HSE06": 162.19, "PBEsol": 161.86}, "shifts": [{"from": "the substrate's own line", "eV": {"r²SCAN": 1.1, "HSE06": 1.16, "PBEsol": 1.03}, "initial-state_part_in_r²SCAN_eV": 0.9, "final-state_part_in_r²SCAN_eV": 0.2}], "in_r²SCAN": {"bader_charge_without_and_with_the_hole_e": [2.24, 2.57], "correction_for_the_hole's_images_already_included_eV": 1.57}}, {"line": "Y 3d5/2", "atom": "Y8", "which_is": "Y bonded to 5 O", "atoms_like_it_with_itself": 3, "bond_lengths_ang": {"O": [2.18, 2.2, 2.21, 2.24, 2.43]}, "height_over_the_clean_face's_outermost_heavy_atom_ang": -1.1, "binding_energy_eV": {"r²SCAN": 160.96, "HSE06": 161.09, "PBEsol": 160.9}, "shifts": [{"from": "the substrate's own line", "eV": {"r²SCAN": 0.06, "HSE06": 0.06, "PBEsol": 0.06}, "initial-state_part_in_r²SCAN_eV": 0.01, "final-state_part_in_r²SCAN_eV": 0.05}], "in_r²SCAN": {"bader_charge_without_and_with_the_hole_e": [2.18, 2.48], "correction_for_the_hole's_images_already_included_eV": 1.59}}, {"line": "O 1s", "atom": "O9", "which_is": "O bonded to 4 Y", "atoms_like_it_with_itself": 12, "bond_lengths_ang": {"Y": [2.23, 2.26, 2.34, 2.35]}, "height_over_the_clean_face's_outermost_heavy_atom_ang": -1.8, "binding_energy_eV": {"r²SCAN": 533.85, "HSE06": 533.8, "PBEsol": 534.1}, "shifts": [{"from": "the substrate's own line", "eV": {"r²SCAN": -0.12, "HSE06": -0.12, "PBEsol": -0.12}, "initial-state_part_in_r²SCAN_eV": -0.19, "final-state_part_in_r²SCAN_eV": 0.07}], "in_r²SCAN": {"bader_charge_without_and_with_the_hole_e": [-1.46, -0.87], "range_of_the_like_atoms'_initial-state_shifts_from_this_one_eV": [-0.12, 0.34], "correction_for_the_hole's_images_already_included_eV": 1.56}}], "agreement_of_the_functionals": {"shifts_whose_sign_they_agree_on": 5, "shifts_whose_sign_they_disagree_on": 0, "other_shifts_within_0.1_eV_of_zero_in_one_or_more": 1, "their_mean_span": "0.04 eV, or 8% of the shifts' mean size"}, "structure": {"about": "In Å, with z along the outward normal. The atoms with lines are numbered, and the slab's nearest atoms follow.", "cell_ang": [[14.966, 0.0, 0.0], [-7.483, 12.961, 0.0], [0.0, 0.0, 19.0]], "atoms": ["F1 0.00 0.00 0.00", "Y2 0.00 -2.09 -1.04", "O3 -2.17 -9.46 -0.53", "F4 -7.43 -6.07 0.00", "F5 -3.70 -6.24 -0.19", "Y6 1.68 1.22 -1.18", "Y7 -1.97 -5.18 -1.33", "Y8 3.49 -1.86 -1.06", "O9 -1.74 5.47 -1.75", "O 1.48 -0.93 -2.04", "O 3.83 -1.95 -3.21", "O -0.32 -4.08 -2.26", "O -1.84 -7.16 -2.26", "O -3.74 -4.30 -2.26", "Y -1.82 -11.56 -1.06", "O 1.84 -3.21 -0.53", "Y -3.83 -8.28 -1.39", "O 2.05 3.36 -0.78", "O 3.73 0.31 -0.70", "Y -0.27 -8.43 -1.04", "Y 0.22 4.44 -1.48", "O -1.69 -1.04 -2.07", "O 5.40 -2.99 -0.70", "Y -3.90 4.86 -1.48", "O 1.96 1.51 -3.42", "Y -5.62 -5.03 -1.04", "F -2.02 -3.15 -0.19", "F -0.18 -6.15 -0.19", "O -0.34 2.26 -1.75", "Y -1.85 7.74 -1.18", "Y -1.72 5.76 -4.08", "O -7.37 -4.32 -2.04", "O 0.00 -10.29 -2.04"]}, "run_times": ["the ground state of a slab in VASP, in PBEsol and then r²SCAN and then HSE06, with its answer to a field (126 atoms): 4,115 s on 16 vCPUs (AMD EPYC).", "a core hole of a slab in VASP, in PBEsol and then r²SCAN and then HSE06, 11 runs (126 atoms): 2,238 to 3,489 s each on 16 vCPUs (AMD EPYC, Intel Xeon)."]}